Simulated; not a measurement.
{"formula": "SrCa7Mn5Ti3O22", "space_group": "P1", "property": "electric field gradients and quadrupole couplings", "method": {"name": "r²SCAN+U (U = 1.7 eV on Mn and 1.4 eV on Ti)", "program": "dft", "known_error": "In our tests on 74 crystals, none a known magnet or with a U, 83 quadrupole couplings lay typically 10% from the measured ones, but small ones can be far off, and in four salts with nearly degenerate d orbitals Fe's Mössbauer splittings were mostly 1.6 to 3 times too large."}, "notes": ["The gradients are for atoms at rest. Vzz is the tensor's principal value of largest size. A coupling is the size of eQVzz/h, for the isotope's tabulated quadrupole moment Q (Stone, IAEA, INDC(NDS)-0833, 2021). A site's number counts its element's sites in the structure's order.", "The gradients are those of the magnetic state, whose order, uneven filling of the orbitals or slight distortion can give a site a gradient or an asymmetry that the structure's symmetry forbids. Where it makes a site's atoms differ, the largest is given. An NQR line leaves out the hyperfine field of that order, which would split it.", "The remaining notes are on the crystal's structure and ground state.", "In our tests on oxides, the gap in r²SCAN with a U missed measured ones by 0.5 eV on average, and was about as often too wide as too narrow.", "r²SCAN+U can choose the wrong magnetic order, or give one to a crystal that really has none."], "caution": "Some of these results are doubtful; see the notes after them.", "structure": {"cell": {"a": 7.618, "b": 7.718, "c": 7.614, "alpha": 89.3, "beta": 90.44, "gamma": 90.06}, "sites": [["Sr", "1a", -0.0092, -0.0188, -0.004], ["Ca", "1a", 0.5113, 0.4703, 0.5111], ["Ca", "1a", 0.5099, 0.9905, 0.5292], ["Ca", "1a", 0.5026, 0.494, 0.0357], ["Ca", "1a", 0.5094, 0.996, 1.012], ["Ca", "1a", 0.9736, 0.5279, 0.4817], ["Ca", "1a", 0.9632, 0.5073, 0.0177], ["Ca", "1a", 0.999, 0.0193, 0.4854], ["Mn", "1a", 0.2593, 0.7716, 0.2579], ["Mn", "1a", 0.748, 0.2568, 0.2568], ["Mn", "1a", 0.7535, 0.2323, 0.7547], ["Mn", "1a", 0.7437, 0.7515, 0.2596], ["Mn", "1a", 0.7463, 0.7387, 0.7519], ["Ti", "1a", 0.2523, 0.2568, 0.2578], ["Ti", "1a", 0.2423, 0.2775, 0.7555], ["Ti", "1a", 0.2475, 0.7294, 0.7428], ["O", "1a", 0, 0.7337, 0.235], ["O", "1a", -0.0064, 0.7392, 0.7869], ["O", "1a", 0.034, 0.1622, 0.7363], ["O", "1a", 0.2142, 0.0208, 0.2247], ["O", "1a", 0.2349, 0.8555, 0.5429], ["O", "1a", 0.216, 0.3315, -0.0013], ["O", "1a", 0.2952, 0.2295, 0.4978], ["O", "1a", 0.2871, 0.7971, 0.9695], ["O", "1a", 0.2193, 0.5013, 0.6745], ["O", "1a", 0.2976, 0.5296, 0.2838], ["O", "1a", 0.4737, 0.2198, 0.7934], ["O", "1a", 0.5038, 0.23, 0.2096], ["O", "1a", 0.5042, 0.7064, 0.7096], ["O", "1a", 0.5108, 0.8294, 0.2738], ["O", "1a", 0.7117, 0.5041, 0.2855], ["O", "1a", 0.7169, 0.7196, 0.0043], ["O", "1a", 0.7736, 0.4826, 0.7214], ["O", "1a", 0.7229, 0.2021, 0.5029], ["O", "1a", 0.7871, 0.2535, 0.0066], ["O", "1a", 0.7172, 0.9779, 0.7844], ["O", "1a", 0.7868, 0.7882, 0.5038], ["O", "1a", 0.9951, 0.2842, 0.2933]], "relaxed_in": "r²SCAN+U (U = 1.7 eV on Mn and 1.4 eV on Ti)", "starting_structure": "a calculated one from the Materials Project"}, "values": {"sites": {"Sr": {"Vzz_1e21_V_per_m2": 10.2, "asymmetry": 0.92, "isotope": "87Sr", "quadrupole_coupling_size_MHz": 75.2, "highest_NQR_line_MHz": 11.6}, "Ca1": {"Vzz_1e21_V_per_m2": 2.56, "asymmetry": 0.18, "isotope": "43Ca", "quadrupole_coupling_size_MHz": 2.53, "highest_NQR_line_MHz": 0.54}, "Ca2": {"Vzz_1e21_V_per_m2": -3.91, "asymmetry": 0.49, "isotope": "43Ca", "quadrupole_coupling_size_MHz": 3.85, "highest_NQR_line_MHz": 0.805}, "Ca3": {"Vzz_1e21_V_per_m2": -3.77, "asymmetry": 0.37, "isotope": "43Ca", "quadrupole_coupling_size_MHz": 3.72, "highest_NQR_line_MHz": 0.786}, "Ca4": {"Vzz_1e21_V_per_m2": 4.39, "asymmetry": 0.73, "isotope": "43Ca", "quadrupole_coupling_size_MHz": 4.33, "highest_NQR_line_MHz": 0.875}, "Ca5": {"Vzz_1e21_V_per_m2": 2.27, "asymmetry": 0.43, "isotope": "43Ca", "quadrupole_coupling_size_MHz": 2.24, "highest_NQR_line_MHz": 0.472}, "Ca6": {"Vzz_1e21_V_per_m2": -3.23, "asymmetry": 0.59, "isotope": "43Ca", "quadrupole_coupling_size_MHz": 3.19, "highest_NQR_line_MHz": 0.658}, "Ca7": {"Vzz_1e21_V_per_m2": -2.47, "asymmetry": 0.64, "isotope": "43Ca", "quadrupole_coupling_size_MHz": 2.44, "highest_NQR_line_MHz": 0.5}, "Mn1": {"Vzz_1e21_V_per_m2": -2.16, "asymmetry": 0.17, "Vzz_axis": "along c", "isotope": "55Mn", "quadrupole_coupling_size_MHz": 17.3, "highest_NQR_line_MHz": 5.15}, "Mn2": {"Vzz_1e21_V_per_m2": -2.48, "asymmetry": 0.65, "Vzz_axis": "towards a neighbouring O", "isotope": "55Mn", "quadrupole_coupling_size_MHz": 19.8, "highest_NQR_line_MHz": 5.55}, "Mn3": {"Vzz_1e21_V_per_m2": -3.65, "asymmetry": 0.98, "isotope": "55Mn", "quadrupole_coupling_size_MHz": 29.1, "highest_NQR_line_MHz": 7.73}, "Mn4": {"Vzz_1e21_V_per_m2": -4.02, "asymmetry": 0.68, "Vzz_axis": "towards a neighbouring O", "isotope": "55Mn", "quadrupole_coupling_size_MHz": 32.1, "highest_NQR_line_MHz": 8.95}, "Mn5": {"Vzz_1e21_V_per_m2": 2.97, "asymmetry": 0.86, "Vzz_axis": "towards a neighbouring O", "isotope": "55Mn", "quadrupole_coupling_size_MHz": 23.7, "highest_NQR_line_MHz": 6.41}, "Ti1": {"Vzz_1e21_V_per_m2": -2.37, "asymmetry": 0.51, "isotope": "49Ti", "quadrupole_coupling_size_MHz": 14.2, "highest_NQR_line_MHz": 2.95}, "Ti2": {"Vzz_1e21_V_per_m2": -6.55, "asymmetry": 0.88, "isotope": "49Ti", "quadrupole_coupling_size_MHz": 39.1, "highest_NQR_line_MHz": 7.68}, "Ti3": {"Vzz_1e21_V_per_m2": -6.51, "asymmetry": 0.44, "isotope": "49Ti", "quadrupole_coupling_size_MHz": 38.9, "highest_NQR_line_MHz": 8.16}, "O1": {"Vzz_1e21_V_per_m2": 8.18, "asymmetry": 0.21, "isotope": "17O", "quadrupole_coupling_size_MHz": 5.06, "highest_NQR_line_MHz": 1.51}, "O2": {"Vzz_1e21_V_per_m2": 6.72, "asymmetry": 0.21, "isotope": "17O", "quadrupole_coupling_size_MHz": 4.16, "highest_NQR_line_MHz": 1.24}, "O3": {"Vzz_1e21_V_per_m2": 4.14, "asymmetry": 0.32, "isotope": "17O", "quadrupole_coupling_size_MHz": 2.56, "highest_NQR_line_MHz": 0.754}, "O4": {"Vzz_1e21_V_per_m2": 5.05, "asymmetry": 0.43, "isotope": "17O", "quadrupole_coupling_size_MHz": 3.13, "highest_NQR_line_MHz": 0.907}, "O5": {"Vzz_1e21_V_per_m2": 4.08, "asymmetry": 0.34, "isotope": "17O", "quadrupole_coupling_size_MHz": 2.52, "highest_NQR_line_MHz": 0.74}, "O6": {"Vzz_1e21_V_per_m2": -2.03, "asymmetry": 0.98, "isotope": "17O", "quadrupole_coupling_size_MHz": 1.26, "highest_NQR_line_MHz": 0.334}, "O7": {"Vzz_1e21_V_per_m2": 2.03, "asymmetry": 0.56, "isotope": "17O", "quadrupole_coupling_size_MHz": 1.26, "highest_NQR_line_MHz": 0.358}, "O8": {"Vzz_1e21_V_per_m2": 3.73, "asymmetry": 0.61, "isotope": "17O", "quadrupole_coupling_size_MHz": 2.31, "highest_NQR_line_MHz": 0.652}, "O9": {"Vzz_1e21_V_per_m2": 2.07, "asymmetry": 0.8, "isotope": "17O", "quadrupole_coupling_size_MHz": 1.28, "highest_NQR_line_MHz": 0.35}, "O10": {"Vzz_1e21_V_per_m2": 6.67, "asymmetry": 0.27, "isotope": "17O", "quadrupole_coupling_size_MHz": 4.13, "highest_NQR_line_MHz": 1.22}, "O11": {"Vzz_1e21_V_per_m2": 4.08, "asymmetry": 0.71, "isotope": "17O", "quadrupole_coupling_size_MHz": 2.52, "highest_NQR_line_MHz": 0.701}, "O12": {"Vzz_1e21_V_per_m2": 5.94, "asymmetry": 0.32, "isotope": "17O", "quadrupole_coupling_size_MHz": 3.68, "highest_NQR_line_MHz": 1.08}, "O13": {"Vzz_1e21_V_per_m2": 6.59, "asymmetry": 0.33, "isotope": "17O", "quadrupole_coupling_size_MHz": 4.08, "highest_NQR_line_MHz": 1.2}, "O14": {"Vzz_1e21_V_per_m2": 8.32, "asymmetry": 0.44, "isotope": "17O", "quadrupole_coupling_size_MHz": 5.15, "highest_NQR_line_MHz": 1.49}, "O15": {"Vzz_1e21_V_per_m2": 4.87, "asymmetry": 0.09, "isotope": "17O", "quadrupole_coupling_size_MHz": 3.01, "highest_NQR_line_MHz": 0.903}, "O16": {"Vzz_1e21_V_per_m2": 9.8, "asymmetry": 0.25, "isotope": "17O", "quadrupole_coupling_size_MHz": 6.06, "highest_NQR_line_MHz": 1.8}, "O17": {"Vzz_1e21_V_per_m2": 9.25, "asymmetry": 0.11, "isotope": "17O", "quadrupole_coupling_size_MHz": 5.73, "highest_NQR_line_MHz": 1.71}, "O18": {"Vzz_1e21_V_per_m2": 8.92, "asymmetry": 0.19, "isotope": "17O", "quadrupole_coupling_size_MHz": 5.52, "highest_NQR_line_MHz": 1.64}, "O19": {"Vzz_1e21_V_per_m2": 8.7, "asymmetry": 0.32, "isotope": "17O", "quadrupole_coupling_size_MHz": 5.39, "highest_NQR_line_MHz": 1.58}, "O20": {"Vzz_1e21_V_per_m2": 10.9, "asymmetry": 0.09, "isotope": "17O", "quadrupole_coupling_size_MHz": 6.77, "highest_NQR_line_MHz": 2.03}, "O21": {"Vzz_1e21_V_per_m2": 9.61, "asymmetry": 0.23, "isotope": "17O", "quadrupole_coupling_size_MHz": 5.95, "highest_NQR_line_MHz": 1.77}, "O22": {"Vzz_1e21_V_per_m2": 5.72, "asymmetry": 0.41, "isotope": "17O", "quadrupole_coupling_size_MHz": 3.54, "highest_NQR_line_MHz": 1.03}}}, "ground_state": {"method": "r²SCAN+U", "program": "dft", "energy_above_hull_meV_per_atom": 94, "magnetic_order": "ferrimagnetic", "kind_of_order_is_decided_in_this_method": false}, "notes_on_the_results": {"notes": ["By Löwdin's projections, Mn3's d orbitals hold 5.03 electrons, and dxy + dx²−y² − (dxz + dyz)/2 − dz² is −0.35, with z along the axis of Vzz; Mn4's d orbitals hold 5.11 electrons, and dxy + dx²−y² − (dxz + dyz)/2 − dz² is −0.37, with z along the axis of Vzz; Mn5's d orbitals hold 4.97 electrons, and dxy + dx²−y² − (dxz + dyz)/2 − dz² is +0.05, with z along the axis of Vzz. These counts move charge from anions to cations, so they compare only between sites with like neighbours, and to about 0.03 electron. A positive imbalance makes Vzz more positive, but uneven p orbitals, which aren't counted, often outweigh it.", "Where the asymmetry is near 1, Vzz's sign and axis say little.", "The remaining notes are on the crystal's structure and ground state.", "The crystal's relaxation moved far from the starting structure.", "The magnetic order is undecided, since the lowest states are too close to rank with confidence.", "Against the structure on which the magnetic orders were first compared, the lowest one's relaxation strains the crystal by up to 1.3% and shifts atoms by up to 0.13 Å.", "The electrons with a U may settle in several states, and this is the lowest that a search found in this cell."]}, "run_times": {"this_property": ["r²SCAN+U single point with electric field gradients (38 atoms, 96 k-points, spin-polarised): 4.2 min on 16 vCPUs (Intel Xeon).", "r²SCAN+U single point (38 atoms, 96 k-points, spin-polarised): 6.5 min on 16 vCPUs (Intel Xeon).", "Together these used 2.8 vCPU-hours."]}}